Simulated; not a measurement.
{"formula": "C14H8Cl2CuO4", "space_group": "P2_1/c", "property": "electric field gradients and quadrupole couplings", "method": {"name": "r²SCAN+rVV10", "program": "dft", "known_error": "In our tests on 74 crystals, none a known magnet or with a U, 83 quadrupole couplings lay typically 10% from the measured ones, but small ones can be far off, and in four salts with nearly degenerate d orbitals Fe's Mössbauer splittings were mostly 1.6 to 3 times too large."}, "notes": ["The gradients are for atoms at rest. Vzz is the tensor's principal value of largest size. A coupling is the size of eQVzz/h, for the isotope's tabulated quadrupole moment Q (Stone, IAEA, INDC(NDS)-0833, 2021). A site's number counts its element's sites in the structure's order.", "The gradients are those of the magnetic state, whose order, uneven filling of the orbitals or slight distortion can give a site a gradient or an asymmetry that the structure's symmetry forbids. Where it makes a site's atoms differ, the largest is given. An NQR line leaves out the hyperfine field of that order, which would split it.", "Our tests had no ²H. Where water or a CH₃, NH₃ or NH₄ group turns, a measured coupling is an average, and can be far smaller.", "The remaining notes are on the crystal's structure and ground state.", "r²SCAN binds monovalent Cu in oxides too weakly against divalent Cu and the metal, by about 0.1 eV for each Cu atom in our test against measurement. So it makes Cu₂O unstable against CuO and Cu, though the real one is stable. r²SCAN binds monovalent Cu in halides too weakly against divalent Cu and the metal, by 0.3 to 0.5 eV for each Cu atom in our tests against measurement. So it makes the real CuCl, CuBr and CuI unstable, and halides with less Cu too stable.", "Without a U, the gap in r²SCAN+rVV10 of a compound with moments on an open d shell can be several times too narrow.", "r²SCAN+rVV10 can choose the wrong magnetic order, or give one to a crystal that really has none."], "caution": "Some of these results are doubtful; see the notes after them.", "values": {"sites": {"Cu": {"Vzz_1e21_V_per_m2": -5.44, "asymmetry": 0.81, "Vzz_axis": "at 90° to its shortest bond (to O)", "isotope": "63Cu", "quadrupole_coupling_size_MHz": 28.9, "highest_NQR_line_MHz": 16.0}, "H1": {"Vzz_1e21_V_per_m2": 2.5, "asymmetry": 0.07, "isotope": "2H", "quadrupole_coupling_size_MHz": 0.173, "highest_NQR_line_MHz": 0.133}, "H2": {"Vzz_1e21_V_per_m2": 2.83, "asymmetry": 0.07, "isotope": "2H", "quadrupole_coupling_size_MHz": 0.196, "highest_NQR_line_MHz": 0.15}, "H3": {"Vzz_1e21_V_per_m2": 2.9, "asymmetry": 0.07, "isotope": "2H", "quadrupole_coupling_size_MHz": 0.2, "highest_NQR_line_MHz": 0.154}, "H4": {"Vzz_1e21_V_per_m2": 2.82, "asymmetry": 0.06, "isotope": "2H", "quadrupole_coupling_size_MHz": 0.195, "highest_NQR_line_MHz": 0.149}, "C1": {"Vzz_1e21_V_per_m2": 5.1, "asymmetry": 0.55}, "C2": {"Vzz_1e21_V_per_m2": 1.11, "asymmetry": 0.29}, "C3": {"Vzz_1e21_V_per_m2": -3.03, "asymmetry": 0.99}, "C4": {"Vzz_1e21_V_per_m2": 2.84, "asymmetry": 0.09}, "C5": {"Vzz_1e21_V_per_m2": 2.01, "asymmetry": 0.28}, "C6": {"Vzz_1e21_V_per_m2": 3.25, "asymmetry": 0.86}, "C7": {"Vzz_1e21_V_per_m2": 3.43, "asymmetry": 0.25}, "O1": {"Vzz_1e21_V_per_m2": -12.2, "asymmetry": 0.39, "isotope": "17O", "quadrupole_coupling_size_MHz": 7.56, "highest_NQR_line_MHz": 2.2}, "O2": {"Vzz_1e21_V_per_m2": 11.8, "asymmetry": 0.64, "isotope": "17O", "quadrupole_coupling_size_MHz": 7.32, "highest_NQR_line_MHz": 2.06}, "Cl": {"Vzz_1e21_V_per_m2": 35.2, "asymmetry": 0.06, "isotope": "35Cl", "quadrupole_coupling_size_MHz": 69.5, "highest_NQR_line_MHz": 34.8}}}, "structure": {"cell": {"a": 13.704, "b": 3.746, "c": 12.273, "beta": 103.59}, "sites": [["Cu", "2a", 0, 0, 0], ["H", "4e", 0.1018, -0.0012, 0.735], ["H", "4e", 0.2497, 0.2089, 0.2466], ["H", "4e", 0.2693, 0.6732, 0.1377], ["H", "4e", 0.4067, 0.6834, 0.5474], ["C", "4e", 0.0968, 0.0732, 0.8199], ["C", "4e", 0.1766, 0.2185, 0.3838], ["C", "4e", 0.18, 0.1108, 0.4965], ["C", "4e", 0.2552, 0.1272, 0.3325], ["C", "4e", 0.2656, 0.5851, 0.0528], ["C", "4e", 0.3366, 0.56, 0.8912], ["C", "4e", 0.3423, 0.666, 0.0022], ["O", "4e", 0.0216, 0.5362, 0.3515], ["O", "4e", 0.1102, 0.1806, 0.5488], ["Cl", "4e", 0.4326, 0.6796, 0.8275]], "relaxed_in": "r²SCAN+rVV10", "starting_structure": "a measured one from the Crystallography Open Database"}, "ground_state": {"method": "r²SCAN+rVV10", "program": "dft", "energy_above_hull_meV_per_atom": 288, "magnetic_order": "antiferromagnetic"}, "notes_on_the_results": {"notes": ["By Löwdin's projections, Cu's d orbitals hold 9.29 electrons, and dxy + dx²−y² − (dxz + dyz)/2 − dz² is −0.55, with z along the axis of Vzz. These counts move charge from anions to cations, so they compare only between sites with like neighbours, and to about 0.03 electron. A positive imbalance makes Vzz more positive, but uneven p orbitals, which aren't counted, often outweigh it.", "Where the asymmetry is near 1, Vzz's sign and axis say little."]}, "run_times": {"this_property": ["r²SCAN+rVV10 single point with electric field gradients (58 atoms, 60 k-points, spin-polarised): 2.0 min on 16 vCPUs (Intel Xeon).", "r²SCAN+rVV10 single point (58 atoms, 60 k-points, spin-polarised): 2.6 min on 16 vCPUs (Intel Xeon).", "Together these used 74 vCPU-minutes."]}}